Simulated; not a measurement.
{"formula": "Tl2TeS3", "space_group": "Pnma", "property": "lattice thermal conductivity", "of": {"temperature_K": 300}, "method": {"name": "the phonons' Boltzmann equation with three-phonon, four-phonon and isotope scattering, and wave-like tunnelling between branches, on forces from r²SCAN+rVV10", "program": "The DFT code, phono3py 4.13 and FourPhonon 1.3, with our own scripts for the force constants", "known_error": "In our test of r²SCAN near 300 K on 7 crystals with such strongly damped phonons, it was typically a factor of 1.4 from the measured value, and mostly too low."}, "notes": ["The conductivity is a mean over directions, for the perfect lattice as it is at 0 K, whether or not that survives to this temperature.", "The force constants were fitted to the forces in 58 randomly displaced supercells, with Born charges found by perturbation theory with r²SCAN.", "The strongest bonds set the cubic forces' share, which says little of a loosely held atom.", "The carriers' medians are weighted by the heat that each mode carries, and that of the free path needn't be the product of the other two. These medians follow whichever modes still carry the heat, so more scattering can raise them.", "Branches are counted from the lowest at each wavevector.", "The phonons' mesh has 315 wavevectors, and a listed mode's share of the heat is that of all its equivalent wavevectors together. The modes nearest Γ also stand for the longer waves that the mesh misses, so their shares, and those of the lowest frequencies, depend on the mesh. The four-phonon rates are sampled at random, so the lifetime and share of a mode that is scattered mostly that way can be far off.", "Tunnelling between branches is in the conductivity, and is left out of the shares of the heat and of the medians.", "An element's sites are numbered in the order in which the structure lists them.", "Wavevectors q are in the reciprocal axes of the conventional cell.", "The vibrations are calculated without spin–orbit coupling, which can shift them with such heavy atoms.", "The remaining notes are on the crystal's structure and ground state.", "The gap in r²SCAN+rVV10 is typically 20 to 30% too narrow, by our tests.", "With spin–orbit coupling a gap in r²SCAN+rVV10 is usually too narrow, so it needn't be nearer the real one than the gap without."], "caution": "Some of these results are doubtful; see the notes after them.", "structure": {"cell": {"a": 8.087, "b": 13.494, "c": 5.981}, "sites": [["Tl", "8d", 0.1771, 0.079, 0.1879], ["Te", "4c", 0.3886, 0.25, 0.7433], ["S", "4c", 0.4241, 0.25, 0.3477], ["S", "8d", 0.0566, 0.1096, 0.6684]], "relaxed_in": "r²SCAN+rVV10", "starting_structure": "a calculated one from the Materials Project"}, "values": {"conductivity_W_per_m_K": 0.61, "conductivity_by_axis_W_per_m_K": {"a": 0.57, "b": 0.57, "c": 0.67}, "isotopically_pure_conductivity_W_per_m_K": 0.61, "conductivity_in_100_nm_grains_W_per_m_K": 0.52, "conductivity_by_axis_within_one_100_nm_grain_W_per_m_K": {"a": 0.51, "b": 0.49, "c": 0.56}, "frequency_below_which_heat_is_carried_in_100_nm_grains_cm-1": {"50%": 23, "90%": 85}, "percent_of_heat_by_the_lowest_three_branches_in_100_nm_grains": 58, "lattice_thermal_diffusivity_mm2_per_s": 0.42, "isochoric_heat_capacity_MJ_per_m3_K": 1.45, "heat_carriers": {"median_free_path_nm": 14, "median_speed_km_per_s": 1.2, "median_lifetime_ps": 11, "percent_of_heat_capacity_that_carries_half_the_heat": 0.94}, "frequency_below_which_heat_is_carried_cm-1": {"50%": 20, "90%": 73}, "percent_of_heat_by_frequency_cm-1": {"0 to 20": 49, "20 to 40": 32, "40 to 60": 6, "60 to 80": 4, "80 to 100": 2, "100 to 120": 1, "120 to 140": 1, "over 140": 5}, "percent_of_heat_by_branch": {"1": 20, "2": 20, "3": 25, "4": 8, "5": 3, "6": 2, "7 to 72": 23}, "modes_that_carry_the_most_heat": [{"branch": 3, "at": "q = (0, 1/5, 0)", "equivalent_wavevectors": 2, "frequency_cm-1": 13, "speed_km_per_s": 2.5, "lifetime_ps": 52, "percent_of_heat": 4.3}, {"branch": 3, "at": "q = (0, 0, 1/9)", "equivalent_wavevectors": 2, "frequency_cm-1": 17, "speed_km_per_s": 2.6, "lifetime_ps": 35, "percent_of_heat": 4.3}, {"branch": 3, "at": "q = (0, 1/5, 1/9)", "equivalent_wavevectors": 4, "frequency_cm-1": 19, "speed_km_per_s": 2.4, "lifetime_ps": 22, "percent_of_heat": 3.5}, {"branch": 3, "at": "q = (1/7, 0, 1/9)", "equivalent_wavevectors": 4, "frequency_cm-1": 19, "speed_km_per_s": 2.2, "lifetime_ps": 20, "percent_of_heat": 2.9}, {"branch": 2, "at": "q = (1/7, 1/5, 1/9)", "equivalent_wavevectors": 8, "frequency_cm-1": 15, "speed_km_per_s": 1.5, "lifetime_ps": 18, "percent_of_heat": 2.0}, {"branch": 3, "at": "q = (1/7, 0, 0)", "equivalent_wavevectors": 2, "frequency_cm-1": 12, "speed_km_per_s": 2.0, "lifetime_ps": 28, "percent_of_heat": 1.9}, {"branch": 1, "at": "q = (0, 1/5, 1/9)", "equivalent_wavevectors": 4, "frequency_cm-1": 10, "speed_km_per_s": 1.5, "lifetime_ps": 29, "percent_of_heat": 1.8}, {"branch": 3, "at": "q = (1/7, 1/5, 1/9)", "equivalent_wavevectors": 8, "frequency_cm-1": 23, "speed_km_per_s": 1.8, "lifetime_ps": 11, "percent_of_heat": 1.7}], "heat_capacity_weighted_anharmonic_linewidth_percent_of_frequency": 5.7, "cubic_forces_at_classical_thermal_displacements_percent_of_harmonic": 22, "four_phonon_percent_of_heat_carrying_phonons_scattering": 16, "tunnelling_percent_of_conductivity": 23}, "ground_state": {"method": "r²SCAN+rVV10", "program": "dft", "energy_above_hull_meV_per_atom": 0, "magnetic_order": "none"}, "notes_on_the_results": {"notes": ["The conductivity would be 16% higher without four-phonon scattering, and unchanged in the relaxation-time approximation.", "Our own correction for the longest sound waves, which phono3py's mesh samples poorly, gives 10% of the conductivity.", "The grains' walls are taken to scatter every phonon. The conductivity in grains includes 0.14 W/(m K) of tunnelling, which was calculated again with the walls' scattering added to the modes' widths. The values by axis within one grain include tunnelling.", "Tunnelling isn't calculated again for the mean values without four-phonon scattering and with one isotope of each element, but is held at 0.14 W/(m K).", "By the fitted force constants, the lowest optical mode at Γ is 18 cm⁻¹, moving the atoms mostly along c, with 52% of its kinetic energy on Tl, 28% on Te and 20% on S (13% on S2); and the lowest mode of the waves that double the cell, at q = (0, 1/2, 0), is 10 cm⁻¹, moving the atoms mostly along c, with 62% of its kinetic energy on Tl, 21% on Te and 16% on S (11% on S2). Under 40 cm⁻¹ the fit can be off by tens of cm⁻¹, and can hide a weak instability. A mode can be low because its atoms are heavy, so these shares needn't show which atom is held most loosely.", "At 300 K its phonons are strongly damped. Heat then also shifts their frequencies, which is left out, and can change the value by a third or more.", "A separate calculation of its harmonic spectrum, by frozen waves, found no imaginary mode at its own wavevectors."]}, "run_times": {"this_property": ["Drawing of randomly displaced supercells: 2 s on 4 vCPUs (Intel Xeon).", "r²SCAN+rVV10 single point, 62 runs: from 13 s (120 atoms, 2 k-points) to 56 s (120 atoms, 2×2×2 k-mesh) on 16 vCPUs, summing to 24 min.", "r²SCAN DFPT permittivity and Born charges with their ground state (24 atoms, 24 k-points, further k-points of its own for the field's response): 89 s on 16 vCPUs (AMD EPYC).", "phono3py and FourPhonon, phonon Boltzmann transport with three-phonon scattering and randomly sampled four-phonon processes, after a fit of force constants to given forces (24 atoms, 315 three-phonon q-points): 5.3 min on 16 vCPUs (Intel Xeon).", "Together these used 8.2 vCPU-hours."]}}